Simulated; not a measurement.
{"formula": "Y6GeSi2Se3", "space_group": "C2/m", "property": "electric field gradients and quadrupole couplings", "method": {"name": "r²SCAN", "program": "dft", "known_error": "In our tests on 74 crystals, 83 quadrupole couplings of various elements lay typically 10% from the measured ones, and within 25% four times in five, though small ones can be far off."}, "caution": "Some of these results are doubtful; see the notes after them.", "values": {"sites": null}, "structure": {"cell": {"a": 18.075, "b": 4.115, "c": 8.303, "beta": 103.94}, "sites": [["Y", "4i", 0.1637, 0, 0.0922], ["Y", "4i", 0.1702, 0, 0.5751], ["Y", "4i", 0.4964, 0, 0.7575], ["Ge", "2a", 0, 0, 0], ["Si", "4i", 0.3333, 0, 0.6665], ["Se", "2c", 0, 0, 0.5], ["Se", "4i", 0.3334, 0, 0.1666]], "relaxed_in": "r²SCAN", "starting_structure": "a calculated one from the Alexandria database"}, "ground_state": {"method": "r²SCAN", "program": "dft", "energy_above_hull_meV_per_atom": 24, "magnetic_order": "none"}, "notes_on_the_results": {"notes": ["The gradients are for atoms at rest. Vzz is the tensor's principal value of largest size, in 10²¹ V/m², and η its asymmetry. C_Q is the size of eQVzz/h, for ⁷³Ge, which has spin 9/2 and Q = −196 mb (Stone, IAEA, INDC(NDS)-0833, 2021). A site's number counts its element's sites in the structure's order. None is given as a value, since a gradient at Ge didn't settle.", "The gradient at Ge didn't settle, since its Vzz of about −0.50 changes by 0.15 on a coarser mesh of k-points.", "Vzz at other sites: Y1 +0.68, Y2 +0.72, Y3 +0.66, Si +0.16 (with η = 0.95, so of unsure sign), Se1 −2.22, Se2 −2.21. Vzz at Si is unsure, since it changes much with the k-points.", "At another element's site that isn't called unsure, a coarser mesh of k-points may change the gradient by up to a quarter, or by 0.04 × 10²¹ V/m² where it is small."]}, "run_times": {"this_property": ["r²SCAN single point with electric field gradients, 2 runs (12 atoms): 17 s (288 k-points) and 27 s (648 k-points) on 16 vCPUs (Intel Xeon)."]}}